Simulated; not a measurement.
{"formula": "Tl2GeF7", "space_group": "P1", "property": "Bader charges", "method": {"name": "r²SCAN, with Bader's analysis of the density", "program": "our DFT code", "known_error": "In our tests on over 100 crystals, our DFT code's and VASP's mean charges of an element differed by 0.01 e in the median, and by about 0.3 e at most, in perchlorates, where our DFT code's match a calculation with all the electrons."}, "notes": ["Sites are numbered by element in the order of the structure's list, and are given only where an element's atoms differ by 0.05 e or more.", "A Bader charge is not an oxidation state: in a salt it's usually smaller, and in an alloy it also counts how the atoms share the space.", "Our own script averages the atoms' charges, and gives any maximum of the density on a bond between two like atoms of a non-metal or metalloid to those atoms.", "The values leave out spin–orbit coupling.", "The remaining notes are on the crystal's structure and ground state.", "The gap of a halide in r²SCAN is typically 25 to 35% too narrow, by our tests."], "caution": "The crystal's structure or ground state is in some doubt; see the notes after the results.", "structure": {"cell": {"a": 6.703, "b": 7.84, "c": 7.769, "alpha": 63.21, "beta": 77.13, "gamma": 73.39}, "sites": [["Tl", "1a", 0, 0, 0], ["Tl", "1a", 0.1978, 0.518, 0.933], ["Tl", "1a", 0.6182, -0.0556, 0.6994], ["Tl", "1a", 0.6089, 0.5402, 0.3198], ["Ge", "1a", 0.4572, 0.1349, 0.2084], ["Ge", "1a", 1.0172, 0.5622, 0.5769], ["F", "1a", 0.2008, 0.1841, 0.1218], ["F", "1a", 0.2824, 0.4412, 0.6574], ["F", "1a", 0.3539, 0.7316, 0.8993], ["F", "1a", 0.3733, -0.0153, 0.4465], ["F", "1a", 0.3418, 0.3585, 0.2449], ["F", "1a", 0.5211, 0.3084, 0.9542], ["F", "1a", 0.5572, -0.0593, 0.1319], ["F", "1a", 0.7545, 0.6905, 0.5316], ["F", "1a", 0.7033, 0.1231, 0.2686], ["F", "1a", 0.9228, 0.6538, 1.0547], ["F", "1a", 0.935, 0.4404, 0.8404], ["F", "1a", 0.9881, 0.3644, 0.5431], ["F", "1a", 1.0453, 0.7517, 0.6457], ["F", "1a", 1.1274, 0.6889, 0.3379]], "relaxed_in": "r²SCAN", "starting_structure": "a calculated one from the Alexandria database"}, "values": {"mean_charges_e": {"Tl": 1.18, "Ge": 2.78, "F": -0.73}, "charges_of_unlike_sites_e": {"Tl1": 0.92, "Tl2": 1.95, "Tl3": 0.91, "Tl4": 0.93, "F1": -0.73, "F2": -0.74, "F3": -0.71, "F4": -0.73, "F5": -0.73, "F6": -0.71, "F7": -0.76, "F8": -0.75, "F9": -0.75, "F10": -0.71, "F11": -0.73, "F12": -0.74, "F13": -0.73, "F14": -0.75}, "mean_basin_volumes_Å3": {"Tl": 27.7, "Ge": 5.5, "F": 15.4}}, "ground_state": {"method": "r²SCAN", "program": "our DFT code", "energy_above_hull_meV_per_atom": 44, "magnetic_order": "none"}, "notes_on_the_results": {"notes": ["The basins leave out 3% of the cell, where the density is under 0.001 electrons per bohr³.", "The remaining notes are on the crystal's structure and ground state.", "The crystal's relaxation moved far from the starting structure."]}, "run_times": {"this_property": ["Our DFT code, r²SCAN single point with Bader charges (20 atoms, 120 k-points): 32 s on 16 vCPUs (Intel Xeon)."]}}